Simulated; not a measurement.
{"formula": "LaPd2Sn2", "space_group": "I4/mmm", "property": "relaxed structure and formation energy", "method": {"name": "r²SCAN", "program": "dft", "known_error": "On alloys and other crystals with few anions or none in our tests, it missed measured formation enthalpies by 0.05 eV per atom and volumes by 1.5% on average. Its competing phases and elements may have used any of our builds. Put on one zero, their energies agreed within 0.13 meV per atom in nine of ten, but about one magnetic run in fifty ended in another state."}, "notes": ["A learned potential took the relaxation's first steps, and DFT finished it. No distortion of lower symmetry was looked for, except any that an order of spins or orbitals brings, so the crystal may be unstable against one.", "The values with spin–orbit coupling rest on a further run, with no atom moved. All the others leave it out.", "The hull is built from a list of measured and predicted phases of these elements, in the same method. Most of those were relaxed by a learned potential and then loosely by DFT, which in a few left the potential's cell as it was.", "In our tests the cohesive energies of 22 transition metals missed by 0.4 eV per atom on average, and a compound carries its elements' errors in proportion.", "The states at the Fermi level are averaged over about 0.1 eV.", "The formation energy is relative to double hcp La, fcc Pd (ferromagnetic in r²SCAN, unlike the real metal; the moments lower that metal by about 10 meV per Pd atom) and grey Sn.", "r²SCAN puts grey tin, the reference for Sn, about 0.1 eV per atom too far below white tin, the metal (against the real difference in Mehl et al., arXiv:2010.07168). So a metal's formation energy can be about 0.1 eV too high for each Sn atom, as our fit to measured intermetallics also finds, with a wide scatter. That changes its energy above the hull only where elemental Sn is a competing phase."], "structure": {"cell": {"a": 4.656, "c": 10.664}, "sites": [["La", "2a", 0, 0, 0], ["Pd", "4d", 0, 0.5, 0.25], ["Sn", "4e", 0, 0, 0.3677]], "relaxed_in": "r²SCAN", "before_relaxation": {"source": "a guess, made by putting other elements into another crystal's structure, and relaxing or resizing it with learned potentials", "space_group": "I4/mmm", "cell": {"a": 4.625, "c": 10.706}, "sites": [["La", "2a", 0, 0, 0], ["Pd", "4d", 0, 0.5, 0.25], ["Sn", "4e", 0, 0, 0.3694]]}}, "values": {"formation_energy_eV_per_atom": -0.823, "energy_above_hull_meV_per_atom": 38, "cohesive_energy_eV_per_atom": 4.55, "band_gap_eV": 0.0, "states_at_fermi_level_per_eV_per_atom": 0.51, "unenhanced_sommerfeld_coefficient_mJ_per_K2_per_mol_of_atoms": 1.2, "density_g_per_cm3": 8.46, "volume_Å3_per_atom": 23.12, "magnetic_order": "none", "formation_energy_with_spin_orbit_eV_per_atom": -0.82, "band_gap_with_spin_orbit_eV": 0.0, "states_at_fermi_level_with_spin_orbit_per_eV_per_atom": 0.51, "dimensions_of_bonding": 3, "is_polar": false, "nearest_neighbours_Å": {"Pd–Sn": 2.65, "La–Pd": 3.54}, "neighbours": {"La": "8 Pd at 3.54 Å and 8 Sn at 3.58 Å [2 more Sn at 3.92 Å]", "Pd": "4 Sn at 2.65 Å, 4 Pd at 3.29 Å and 4 La at 3.54 Å", "Sn": "4 Pd at 2.65 Å, 1 Sn at 2.82 Å and 4 La at 3.58 Å [1 more La at 3.92 Å]"}, "lowest_mixture_of_other_formulas": [{"formula": "La3Pd4Sn6", "space_group": "Pnma", "share_of_atoms": 0.52, "formation_energy_eV_per_atom": -0.867, "structure_is_from": "the Materials Project"}, {"formula": "LaPd3Sn2", "space_group": "Pnma", "share_of_atoms": 0.48, "formation_energy_eV_per_atom": -0.813, "structure_is_by_analogy": true}], "energy_above_that_mixture_meV_per_atom": 17}, "notes_on_the_results": {"notes": ["The crystal lies 38 meV per atom above another structure of this formula, one built by analogy with a form of CePd₂Sn₂, in space group P4/nmm. That structure has a formation energy of −0.861 eV per atom and 22.7 Å³ per atom, and is listed with 10 atoms in its primitive cell. On its own mesh of k-points, that structure's gap is zero in r²SCAN.", "The relaxed crystal is itself among the listed phases, one built by analogy with a form of LaPd₂Ge₂.", "No lower state came from starting with parallel or opposed spins."]}, "run_times": {"relaxation_and_ground_state": ["The learned potential PET-MAD, first guess at the structure, which DFT may not use (5 atoms): 10 s on 4 vCPUs (AMD EPYC).", "r²SCAN single point, 8 runs: from 9 s (5 atoms, 75 k-points, spin-polarised) to 25 s (10 atoms, 144 k-points, spin-polarised, light settings) on 4 vCPUs (Intel Xeon), summing to 2.0 min.", "r²SCAN single point (10 atoms, 144 k-points, spin-polarised, light settings): 14 s on 16 vCPUs (Intel Xeon).", "r²SCAN relaxation (5 atoms, 400 k-points, 5 steps): 23 s on 4 vCPUs (Intel Xeon).", "r²SCAN relaxation (5 atoms, 864 k-points, 5 steps): 11 s on 16 vCPUs (Intel Xeon).", "r²SCAN single point with band energies (5 atoms, 400 k-points, bands at 199 k-points): 20 s on 4 vCPUs (Intel Xeon).", "r²SCAN single point with density of states (5 atoms, 147 k-points, 1,176-point k-mesh for the density of states): 12 s on 4 vCPUs (Intel Xeon).", "r²SCAN+SOC single point with density of states (5 atoms, 147 k-points, 1,176-point k-mesh for the density of states): 24 s on 16 vCPUs (Intel Xeon).", "Together these used 26 vCPU-minutes."]}}